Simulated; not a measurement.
{"formula": "SrFe4P12", "space_group": "Im-3", "property": "relaxed structure and formation energy", "method": {"name": "r²SCAN", "program": "dft", "known_error": "On magnetic metals in our tests, it missed measured formation enthalpies by 0.08 eV per atom and volumes by 2% on average. Its competing phases and elements may have used any of our builds. Put on one zero, their energies agreed within 0.13 meV per atom in nine of ten, but about one magnetic run in fifty ended in another state."}, "notes": ["A learned potential took the relaxation's first steps, and DFT finished it. No distortion of lower symmetry was looked for, except any that an order of spins or orbitals brings, so the crystal may be unstable against one.", "The hull is built from a list of measured and predicted phases of these elements, in the same method. Most of those were relaxed by a learned potential and then loosely by DFT, which in a few left the potential's cell as it was.", "In our tests the cohesive energies of 22 transition metals missed by 0.4 eV per atom on average, and a compound carries its elements' errors in proportion.", "The states at the Fermi level are averaged over about 0.1 eV.", "Our list of phases has no other structure of this formula, so none was compared.", "r²SCAN puts the magnetic metals Cr, Fe and Co too low in energy beside many of their compounds, so one that has been made can seem unstable, most of all where that element is among its competing phases. In our tests, the formation energies of CoSb, Co₂P, Zr₂Co, HfCo₂, FeGe, FeSi and Cr₃Si lay about 0.1 to 0.2 eV per atom above measured ones, but those of Pt's alloys with Cr or Fe (CrPt₃, FePt, FePt₃ and Fe₃Pt) lay about as far below."], "caution": "Some of these results are doubtful; see the notes after them.", "structure": {"cell": {"a": 7.821}, "sites": [["Sr", "2a", 0, 0, 0], ["Fe", "8c", 0.25, 0.25, 0.25], ["P", "24g", 0, 0.1498, 0.3544]], "relaxed_in": "r²SCAN", "before_relaxation": {"source": "a guess, made by putting other elements into another crystal's structure, and relaxing or resizing it with learned potentials", "space_group": "Im-3", "cell": {"a": 7.811}, "sites": [["Sr", "2a", 0, 0, 0], ["Fe", "8c", 0.25, 0.25, 0.25], ["P", "24g", 0, 0.1496, 0.3543]]}}, "values": {"formation_energy_eV_per_atom": -0.466, "energy_above_hull_meV_per_atom": 38, "cohesive_energy_eV_per_atom": 4.06, "band_gap_eV": 0.0, "states_at_fermi_level_per_eV_per_atom": 0.43, "unenhanced_sommerfeld_coefficient_mJ_per_K2_per_mol_of_atoms": 1.01, "density_g_per_cm3": 4.74, "volume_Å3_per_atom": 14.07, "magnetic_order": "ferromagnetic", "kind_of_order_is_decided_in_this_method": true, "net_moment_μB_per_formula_unit": 1.61, "dimensions_of_bonding": 3, "is_polar": false, "nearest_neighbours_Å": {"Fe–P": 2.26, "Sr–P": 3.01}, "neighbours": {"Sr": "12 P at 3.01 Å [distorted SrP₁₂ icosahedron]", "Fe": "6 P at 2.26 Å [FeP₆ octahedron, angles 82 to 98°]", "P": "2 Fe at 2.26 Å, 2 P at 2.28 and 2.34 Å and 1 Sr at 3.01 Å"}, "shortest_distances_of_other_pairs_Å": {"Sr–Fe": 3.39, "Fe–Fe": 3.91}, "lowest_mixture_of_other_formulas": [{"formula": "FeP2", "space_group": "Pnnm", "share_of_atoms": 0.618, "formation_energy_eV_per_atom": -0.433, "structure_is_from": "the Materials Project"}, {"formula": "SrP3", "space_group": "C2/m", "share_of_atoms": 0.235, "formation_energy_eV_per_atom": -0.784, "structure_is_from": "the Materials Project"}, {"formula": "FeP4", "space_group": "C2/c", "share_of_atoms": 0.147, "formation_energy_eV_per_atom": -0.353, "structure_is_from": "the Materials Project"}], "energy_above_that_mixture_meV_per_atom": 38}, "notes_on_the_results": {"notes": ["Through its 12 P, Sr shares faces with 8 Fe. Through its 6 P, Fe shares faces with 2 Sr, and corners with 6 Fe (Fe–P–Fe 120°).", "The formation energy is relative to fcc Sr (ferromagnetic in r²SCAN, unlike the real metal; the moments lower that metal by about 8 meV per Sr atom), ferromagnetic bcc Fe and black P (measured enthalpies usually start from red P or else from white P, which lies higher).", "The relaxed crystal is itself among the listed phases, one built by analogy with a form of SrFe₄Sb₁₂.", "DFT often gives a metal weak moments that the real one lacks, so this one's may not be real."]}, "run_times": {"relaxation_and_ground_state": ["The learned potential PET-OMat, first guess at the structure, which DFT may not use (17 atoms): 12 s on 4 vCPUs (AMD EPYC).", "r²SCAN single point, 6 runs (17 atoms): from 10 s (6×6×6 k-mesh, light settings) to 20 s (8×8×8 k-mesh) on 4 vCPUs (AMD EPYC), summing to 93 s.", "r²SCAN single point, 9 runs (spin-polarised): from 11 s (34 atoms, 54 k-points, light settings) to 44 s (34 atoms, 108 k-points, light settings) on 16 vCPUs (AMD EPYC), summing to 3.0 min.", "r²SCAN relaxation, 6 runs: from 7 s (17 atoms, 6×6×6 k-mesh, 5 steps) to 2.6 min (34 atoms, 256 k-points, spin-polarised, 2 steps) on 16 vCPUs (AMD EPYC), summing to 7.3 min.", "r²SCAN single point with band energies (17 atoms, 8×8×8 k-mesh, bands at 57 k-points, spin-polarised): 17 s on 16 vCPUs (AMD EPYC).", "Together these used 3.0 vCPU-hours."]}}